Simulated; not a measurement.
{"formula": "K2S", "space_group": "Fm-3m", "property": "relaxed structure and ground state", "method": {"name": "LDA", "program": "dft", "in_general": "The crystal is relaxed with density functional theory in a plane-wave PAW code, using LDA, the local density approximation, with spin. DFT starts from a learned potential's guess (PET-MAD or PET-OMat) where that lies near the starting structure, and from the starting structure too where the guess goes far. A few collinear magnetic orders are tried wherever a moment survives, and the relaxation keeps the starting symmetry unless such an order lowers it. All this is at 0 K, for perfectly ordered crystals, without zero-point energy, spin–orbit coupling, a Hubbard U or long-range dispersion forces.", "caveats": ["Its PAW files were made for PBE, and in tests two programs' LDA formation energies typically differed by 0.01 eV per atom, and by 0.02 in oxides."]}, "structure": {"cell": {"a": 7.188}, "sites": [["K", "8c", 0.25, 0.25, 0.25], ["S", "4a", 0, 0, 0]], "relaxed_in": "LDA", "starting_structure": "a measured one from the Crystallography Open Database", "before_relaxation": {"space_group": "Fm-3m", "cell": {"a": 7.391}, "sites": [["K", "8c", 0.25, 0.25, 0.25], ["S", "4a", 0, 0, 0]]}}, "values": {"volume_Å3_per_atom": 30.95, "density_g_per_cm3": 1.97, "formation_energy_eV_per_atom": -1.15, "band_gap_eV": 2.31, "least_direct_gap_eV": 2.62, "magnetic_order": "none"}, "measured": ["Measured at an unlisted temperature: a = 7.391 Å (Zintl et al., Zeitschrift für Elektrochemie und angewandte physikalische Chemie 40, 588, 1934; COD 1011375). Cells that old were often given in kX units, and so may be 0.2% too short. The relaxed volume is 8.0% smaller."], "notes_on_the_results": {"notes": ["Relaxed K₂S: space group Fm-3m, 3 atoms in the primitive cell, 30.95 Å³ per atom, 1.97 g/cm³", "Neighbours: K has 4 S at 3.11 Å [KS₄ tetrahedron]. S has 8 K at 3.11 Å [SK₈ cube]. The shortest K–K distance is 3.59 Å.", "Formation energy: −1.150 eV per atom, from bcc K (space group Im-3m) and orthorhombic S₈ (space group Fddd).", "Magnetism: no moments survive from a start with parallel spins.", "Band gap (LDA): 2.31 eV, indirect, from X to Γ. The least direct gap is 2.62 eV, at Γ."]}, "run_times": {"this_calculation": ["LDA single point, 2 runs (3 atoms): 1 s (432 k-points) and 2 s (5×5×5 k-mesh, spin-polarised) on 4 vCPUs.", "LDA relaxation (3 atoms, 5×5×5 k-mesh, 4 steps): 2 s on 4 vCPUs (AMD EPYC).", "LDA single point with band energies, 2 runs (3 atoms, 5×5×5 k-mesh): 1 s (bands at 29 k-points) and 1 s (bands at 5 k-points) on 4 vCPUs (AMD EPYC).", "Together these used 28 vCPU-seconds."]}}